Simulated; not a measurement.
{"title": "GaCH₃(g) + H* → GaH(CH₃)*, at a surface P atom on H-covered InP(001)-2×2", "sort": "insertion in a surface bond", "process": "epitaxy on InP from the vapour, or its doping, pretreatment or contamination", "equation": "GaCH₃(g) + H* → GaH(CH₃)*", "surface": "H-covered InP(001)-2×2: rows of P dimers. One atom of each dimer bears H. The site is a surface P atom. In the equation, * marks a group on the surface.", "molecules": ["monomethylgallium"], "series": [{"series": "insertion in a surface bond, as the reaction changes (crystal: InP; face: (001)-2×2; cover of the other sites: H; at a surface P atom)", "what_changes": "the reaction", "here": "GaCH₃(g) + H* → GaH(CH₃)*"}, {"series": "insertion in a surface bond, as the crystal changes (reaction: GaCH₃(g) + H* → GaH(CH₃)*; face: (001)-2×2; cover of the other sites: H; at a surface P atom)", "what_changes": "the crystal", "here": "InP"}], "method": {"slab": "The slab has 7 atomic layers, and was built at the bulk's r²SCAN+rVV10 lattice constants. Its lowest two layers are held, as is the underside's ending of H on three dangling bonds in four. The top's reconstruction and cover were chosen, and weren't tested against others. For this record DFT relaxed all but the 28 held atoms of the slab's 72 (In₂₄P₃₂H₁₆), in a periodic cell of 11.77 by 11.77 Å at 90° (1.39 nm²) that is 27.5 Å high.", "dft": "Plane-wave PAW DFT in our DFT code, with a cutoff of 510 eV (around which the plane waves fade out), a 2×2 mesh of k-points shifted from Γ by 0.5 and 0.5 of a step, Gaussian smearing of 0.02 eV and a dipole correction. Each gas is one molecule in a box, at the same cutoff. Structures were converged on r²SCAN+rVV10's own forces, to 0.03 eV/Å unless a doubt says otherwise, by our optimiser, in which a learned potential only chooses the next point. Each energy is then a single point with a search for lower electronic states, magnetic ones included. The values in HSE06-D3(BJ), rev-vdW-DF2 and RPBE are such single points on r²SCAN+rVV10's structures, and not those methods' own minima or saddles. RPBE has no dispersion term, so can put a state that dispersion binds, as it does a large adsorbed molecule, far too high.", "search": "Paths were searched with the potential PET-MAD (PET-MAD-S 1.6, learned from r²SCAN without spin), with D3(BJ) added. From 1 choice of reacting atoms it relaxed 112 poses with the bonds half made, tried to climb from 16 of them to saddles, and drove the bonds from 10 other starts, and found 10 paths, repeats included. 4 of the lowest paths were then tried in DFT. The record gives one that runs downhill from the gas if there is one, and otherwise the lowest, preferring those without side reactions. Each saddle has a negative curvature in DFT, and was followed down on both sides. A lower path, or another reaction altogether, may exist. Any barrier between the gas and the path's start wasn't searched for in DFT.", "zero_point_terms": "They are harmonic, from the vibrations of 10 atoms at and around the reacting bonds, with all the others held. Each is for r²SCAN+rVV10's own states, and needn't suit a method whose value is between others.", "warnings": "The optimiser's points go through the program's interface for dynamics, which can warn of a trajectory's energy whenever the search jumps to an unrelated structure. A real change of electronic state at a given structure shows against its single point, and is then listed as a doubt."}, "known_errors": ["This sort of step hasn't been checked against measurements. Where 17 of our saddles' energies from the gas were set against experiments, mostly for small molecules on silicon and metals, r²SCAN+rVV10 was off by 0.38 eV on average (70% of their mean size), and too low in 16. On the same structures the error was 0.30 eV (55%) in rev-vdW-DF2, 0.28 eV (51%) in RPBE.", "In 94 random steps of this kind, a second search with two to four times the tries found a path more than 0.1 eV lower, or one with no barrier, in 6, where barriers averaged 1.0 eV. Six slower ones hadn't ended, and neither search can find a mechanism that wasn't among its routes.", "On our structures, mostly of non-metals, VASP's single points repeated 133 of r²SCAN+rVV10's barriers to 0.008 eV on average (1% of their mean size), and 159 reaction energies to 0.012 eV (1%). A finer k-mesh moved such values by under 0.01 eV on average (under 1%), and by 0.17 eV at most.", "Energies are electronic ones, extrapolated to no smearing, with no zero-point, thermal or entropy terms and no spin–orbit coupling. They hold for this slab and coverage, and the slab's size wasn't varied for this case."], "reacting_bonds": {"site_and_mechanism": "the Ga atom enters the P–H bond", "bonds_to_form": ["Ga73–P4", "Ga73–H71"], "bonds_to_break": ["P4–H71"]}, "outcome": "One saddle was found on the path.", "values": [{"quantity": "barrier", "definition": "The energy of the saddle less that of the path's start.", "eV": {"r²SCAN+rVV10": 0.34, "HSE06-D3(BJ)": 0.52, "rev-vdW-DF2": 0.37, "RPBE": 0.36}, "agreement": "The slab's 3 methods with dispersion span 0.18 eV, or 53% of r²SCAN+rVV10's value.", "zero_point_term_to_add_eV": {"r²SCAN+rVV10": -0.07}}, {"quantity": "saddle's energy from the gas", "definition": "The energy of the saddle less that of the reactants apart. It's negative where the saddle lies below the gas's level.", "eV": {"r²SCAN+rVV10": -0.47, "HSE06-D3(BJ)": -0.35, "rev-vdW-DF2": -0.29, "RPBE": 0.33}, "agreement": "The slab's 3 methods with dispersion agree on the sign, and span 0.18 eV, or 38% of r²SCAN+rVV10's value. RPBE, without dispersion, has the opposite sign to r²SCAN+rVV10.", "zero_point_term_to_add_eV": {"r²SCAN+rVV10": -0.03}}, {"quantity": "reverse barrier", "definition": "The energy of the saddle less that of the path's end.", "eV": {"r²SCAN+rVV10": 1.31, "HSE06-D3(BJ)": 1.38, "rev-vdW-DF2": 1.12, "RPBE": 1.2}, "agreement": "The slab's 3 methods with dispersion span 0.26 eV, or 20% of r²SCAN+rVV10's value.", "zero_point_term_to_add_eV": {"r²SCAN+rVV10": -0.08}}, {"quantity": "adsorption energy", "definition": "The energy of the path's start less that of the reactants apart. It's negative where the gas binds, before it reacts. Only places near the reacting sites were searched.", "eV": {"r²SCAN+rVV10": -0.8, "HSE06-D3(BJ)": -0.87, "rev-vdW-DF2": -0.66, "RPBE": -0.03}, "agreement": "The slab's 3 methods with dispersion agree on the sign, and span 0.21 eV, or 26% of r²SCAN+rVV10's value.", "zero_point_term_to_add_eV": {"r²SCAN+rVV10": 0.04}}, {"quantity": "reaction energy", "definition": "The energy of the path's end less that of the reactants apart. It's negative where the step releases energy. The product is the minimum in which this path ends, and may not be the lowest.", "eV": {"r²SCAN+rVV10": -1.77, "HSE06-D3(BJ)": -1.74, "rev-vdW-DF2": -1.41, "RPBE": -0.87}, "agreement": "The slab's 3 methods with dispersion agree on the sign, and span 0.36 eV, or 20% of r²SCAN+rVV10's value. RPBE, without dispersion, has the same sign as r²SCAN+rVV10.", "zero_point_term_to_add_eV": {"r²SCAN+rVV10": 0.05}}], "rate_constants": {"about": "log₁₀ of rates in s⁻¹ over one saddle at one site, by harmonic transition-state theory. Each takes its method's energies, and r²SCAN+rVV10's quantum vibrations of the atoms that the zero-point terms cover, with those under 50 cm⁻¹ raised to that. The spread is that of the methods with dispersion. It isn't the whole error, since tunnelling, other paths, anharmonic motion and the other atoms' entropy are left out. None is given where a barrier is too low for the theory, or from a molecule that the method binds by under 3kT. They haven't been checked against measurements, and aren't rates of growth or etching.", "tables": [{"of": "From the gas over the saddle. It's for a free site and an ideal gas at 1 Torr, and holds while adsorbed molecules mostly desorb again. None is given where they would mostly fill the site.", "rates": [{"celsius": 400, "log10_per_second": {"r²SCAN+rVV10": null, "HSE06-D3(BJ)": 4.6, "rev-vdW-DF2": 4.1, "RPBE": -0.5}}, {"celsius": 550, "log10_per_second": {"r²SCAN+rVV10": null, "HSE06-D3(BJ)": 4.2, "rev-vdW-DF2": 3.8, "RPBE": 0.0}}, {"celsius": 700, "log10_per_second": {"r²SCAN+rVV10": 4.6, "HSE06-D3(BJ)": 4.0, "rev-vdW-DF2": 3.6, "RPBE": 0.5}, "spread_in_decades": 1.0}]}, {"of": "From the path's start over the saddle. The molecule can desorb instead, so this doesn't rank gases by how readily they react.", "rates": [{"celsius": 400, "log10_per_second": {"r²SCAN+rVV10": 10.4, "HSE06-D3(BJ)": 9.1, "rev-vdW-DF2": 10.2, "RPBE": null}, "spread_in_decades": 1.3}, {"celsius": 550, "log10_per_second": {"r²SCAN+rVV10": 10.8, "HSE06-D3(BJ)": 9.8, "rev-vdW-DF2": 10.6, "RPBE": null}, "spread_in_decades": 1.0}, {"celsius": 700, "log10_per_second": {"r²SCAN+rVV10": 11.1, "HSE06-D3(BJ)": 10.2, "rev-vdW-DF2": 10.9, "RPBE": null}, "spread_in_decades": 0.9}]}, {"of": "Backwards from the path's end over the saddle.", "rates": [{"celsius": 400, "log10_per_second": {"r²SCAN+rVV10": 3.3, "HSE06-D3(BJ)": 2.7, "rev-vdW-DF2": 4.7, "RPBE": 4.1}, "spread_in_decades": 2.0}, {"celsius": 550, "log10_per_second": {"r²SCAN+rVV10": 5.0, "HSE06-D3(BJ)": 4.6, "rev-vdW-DF2": 6.2, "RPBE": 5.7}, "spread_in_decades": 1.6}, {"celsius": 700, "log10_per_second": {"r²SCAN+rVV10": 6.2, "HSE06-D3(BJ)": 5.8, "rev-vdW-DF2": 7.2, "RPBE": 6.8}, "spread_in_decades": 1.4}]}]}, "states": {"about": "All of these are r²SCAN+rVV10's, unless a key names another method. An atom's number is its place in the cell, and a bonded neighbour is any atom within about 1.3 times the sum of the covalent radii, which at a saddle can be a mere contact. Energies count from the surface before the step, with any arriving gas far away. An imaginary wavenumber is from DFT's curvature along a direction that the optimiser's model gave, so its size is a lower limit. Stiff vibrations are the harmonic ones above 1300 cm⁻¹, of the atoms around the reacting bonds alone. Bader's charges are left out where their basins were doubtful, and on a slab with covalent bonds between like atoms, where their signs can mislead. Löwdin's are on another scale, and are too positive by the electrons that their orbitals miss, as their mean shows. A slab's gap and edges are those of the whole thin slab at its k-points, surface states and underside included, so they aren't the material's own. Those points omit Γ, so they can overstate even the slab's gap, and serve only to compare states. Where a molecule has no bound empty level, its LUMO is a state of its box. The dipole is the whole cell's, and is positive where its positive end is on top.", "in_order": [{"state": "the surface before the step", "is": "a minimum", "lengths_Å": {"P4–H71": 1.42}, "stiff_vibrations_per_cm": [2394], "bonded_neighbours_Å": {"P4": "H71 1.42, P5 2.24, In14 2.64, In12 2.64", "H71": "P4 1.42"}, "loewdin_charges_e": {"P4": 0.06, "H71": 0.06, "mean of all atoms": 0.03}, "gap_eV": {"r²SCAN+rVV10": 1.47, "HSE06-D3(BJ)": 1.91}, "band_edges_from_the_vacuum_eV": {"r²SCAN+rVV10": {"highest_filled": -5.06, "lowest_empty": -3.59}, "HSE06-D3(BJ)": {"highest_filled": -5.31, "lowest_empty": -3.4}}, "dipole_e_Å": -0.2}, {"state": "the arriving gas", "is": "a molecule of GaCH₃", "stiff_vibrations_per_cm": [1423, 1423, 2990, 3071, 3072], "bonded_neighbours_Å": {"Ga73": "C74 2.02"}, "loewdin_charges_e": {"Ga73": 0.39, "mean of all atoms": 0.03}, "homo_lumo_gap_eV": {"r²SCAN+rVV10": 3.1, "HSE06-D3(BJ)": 3.63}}, {"state": "the path's start", "is": "a minimum", "energy_eV": -0.8, "lengths_Å": {"Ga73–P4": 3.65, "Ga73–H71": 2.92, "P4–H71": 1.42}, "stiff_vibrations_per_cm": [1422, 1432, 2375, 2967, 3048, 3065], "bonded_neighbours_Å": {"P4": "H71 1.42, P5 2.24, In14 2.64, In12 2.64", "H71": "P4 1.42", "Ga73": "C74 2.10, P6 2.59"}, "loewdin_charges_e": {"P4": 0.08, "H71": 0.06, "Ga73": 0.13, "mean of all atoms": 0.03}, "gap_eV": {"r²SCAN+rVV10": 1.05, "HSE06-D3(BJ)": 1.43}, "dipole_e_Å": -0.36, "other_bonds_since_the_reactants": "P6–Ga73 formed"}, {"state": "the saddle", "is": "a saddle", "energy_eV": -0.47, "lengths_Å": {"Ga73–P4": 3.21, "Ga73–H71": 1.75, "P4–H71": 1.74}, "angles_deg": {"H71–P4–Ga73": 23, "P4–H71–Ga73": 134}, "imaginary_wavenumber_per_cm": 493, "stiff_vibrations_per_cm": [1432, 1441, 2998, 3081, 3095], "bonded_neighbours_Å": {"P4": "H71 1.74, P5 2.24, In14 2.61, In12 2.66", "H71": "P4 1.74, Ga73 1.75", "Ga73": "H71 1.75, C74 2.01, P6 2.45"}, "loewdin_charges_e": {"P4": -0.04, "H71": 0.0, "Ga73": 0.29, "mean of all atoms": 0.03}, "gap_eV": {"r²SCAN+rVV10": 1.11, "HSE06-D3(BJ)": 1.43}, "dipole_e_Å": -0.18, "other_bonds_since_the_reactants": "P6–Ga73 formed"}, {"state": "the path's end", "is": "a minimum", "energy_eV": -1.77, "lengths_Å": {"Ga73–P4": 2.43, "Ga73–H71": 1.55, "P4–H71": 3.31}, "stiff_vibrations_per_cm": [1445, 1449, 1970, 3018, 3098, 3114], "bonded_neighbours_Å": {"P4": "P5 2.25, Ga73 2.43, In14 2.61, In12 2.67", "H71": "Ga73 1.55", "Ga73": "H71 1.55, C74 1.97, P4 2.43, P6 2.67"}, "loewdin_charges_e": {"P4": -0.12, "H71": -0.09, "Ga73": 0.45, "mean of all atoms": 0.03}, "gap_eV": {"r²SCAN+rVV10": 1.44, "HSE06-D3(BJ)": 1.86}, "dipole_e_Å": -0.25, "other_bonds_since_the_reactants": "P6–Ga73 formed"}]}, "structures": {"about": "Positions in Å of the reacting groups and the atoms that hold them, with the vacuum along +z. The slab is periodic in its plane, so two bonded atoms may be printed a cell apart. The minima and saddles are r²SCAN+rVV10's.", "the path's start": "P4 6.65 5.20 15.47; P5 5.11 6.77 15.84; P6 9.68 8.06 15.72; In12 5.69 3.04 14.27; In14 8.79 6.14 14.24; H71 6.97 4.86 16.81; Ga73 9.26 6.44 17.69; C74 10.74 5.17 16.89; H75 11.40 4.94 17.73; H76 10.28 4.23 16.58; H77 11.36 5.55 16.06", "the saddle": "P4 6.72 5.19 15.68; P5 5.14 6.77 15.87; P6 9.65 8.04 15.63; In12 5.75 3.09 14.36; In14 8.64 6.07 14.16; H71 7.56 5.75 17.10; Ga73 9.16 6.40 17.38; C74 10.77 5.23 17.12; H75 11.33 5.17 18.06; H76 10.45 4.22 16.86; H77 11.45 5.60 16.35", "the path's end": "P4 6.79 5.26 15.62; P5 5.15 6.78 15.86; P6 9.59 7.92 15.65; In12 5.79 3.12 14.40; In14 8.65 6.11 13.99; H71 7.83 6.91 18.29; Ga73 8.48 6.04 17.19; C74 9.98 4.77 17.27; H75 10.55 4.92 18.19; H76 9.63 3.74 17.25; H77 10.65 4.92 16.43"}, "run_times": ["relaxations with the learned potential PET-MAD and D3(BJ) (72 atoms): 21 s on 8 vCPUs (AMD EPYC).", "search for the step's paths with the learned potential PET-MAD and D3(BJ) (77 atoms): 1,410 s on 16 vCPUs (Intel Xeon).", "r²SCAN+rVV10 relaxation in our DFT code, with the learned potential PET-MAD choosing the steps, 4 runs (72 to 77 atoms): 38 to 981 s each on 16 vCPUs (AMD EPYC, Intel Xeon).", "r²SCAN+rVV10 single point in our DFT code, with a search for lower electronic states, 7 runs (72 to 77 atoms): 74 to 426 s each on 16 vCPUs (AMD EPYC, Intel Xeon).", "r²SCAN+rVV10 relaxation of a molecule in our DFT code, with the learned potential PET-MAD choosing the steps (5 atoms): 16 s on 8 vCPUs (AMD EPYC).", "r²SCAN+rVV10 single point of a molecule in our DFT code, with a search for lower electronic states (5 atoms): 24 s on 8 vCPUs (AMD EPYC).", "r²SCAN+rVV10 search for saddles and their ends in our DFT code, with the learned potential PET-MAD choosing the steps (77 atoms): 1,350 s on 16 vCPUs (Intel Xeon).", "rev-vdW-DF2 single point of a molecule in our DFT code, with a search for lower electronic states (5 atoms): 12 s on 8 vCPUs (AMD EPYC).", "RPBE single point of a molecule in our DFT code, with a search for lower electronic states (5 atoms): 10 s on 8 vCPUs (AMD EPYC).", "HSE06-D3(BJ) single point of a molecule in our DFT code, with a search for lower electronic states (5 atoms): 21 s on 8 vCPUs (AMD EPYC).", "rev-vdW-DF2 single point in our DFT code, with a search for lower electronic states (72 atoms): 45 s on 16 vCPUs (AMD EPYC).", "RPBE single point in our DFT code, with a search for lower electronic states (72 atoms): 36 s on 16 vCPUs (AMD EPYC).", "HSE06-D3(BJ) single point in our DFT code, with a search for lower electronic states (72 atoms): 21 s on one H200.", "rev-vdW-DF2 single points on 3 structures in our DFT code, with a search for lower electronic states (77 atoms): 351 s on 16 vCPUs (Intel Xeon).", "RPBE single points on 3 structures in our DFT code, with a search for lower electronic states (77 atoms): 301 s on 16 vCPUs (AMD EPYC).", "HSE06-D3(BJ) single points on 3 structures in our DFT code, with a search for lower electronic states (77 atoms): 3,113 s on 16 vCPUs (AMD EPYC).", "r²SCAN+rVV10 force constants by finite differences in our DFT code, 4 runs (72 to 77 atoms): 269 to 1,813 s each on 16 vCPUs (AMD EPYC, AMD EPYC 9755).", "r²SCAN+rVV10 force constants by finite differences in our DFT code (5 atoms): 164 s on 8 vCPUs (AMD EPYC 9755)."]}